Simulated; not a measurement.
{"property": "core-level binding energies and their shifts (XPS)", "surface": "hydroxylated α-Al₂O₃(0001), with 15.3 bridging OH per nm²", "species": "Nb(OEt)5 (pentaethoxoniobium), adsorbed whole. Its Nb is bonded to 1 O of the surface. It accepts 5 hydrogen bonds.", "structure_from": "r²SCAN+rVV10 in our DFT code relaxed it, after a search with a learned potential. It's the lowest structure found in which the adsorbate stays whole, and its reactions, which may lead lower, weren't searched for. In that functional it lies at -1.97 eV from the clean slab and the free adsorbate.", "series": ["Core levels after adsorption of compounds of Nb on hydroxylated α-Al₂O₃(0001), with 15.3 bridging OH per nm², changing the ligands", "Core levels after adsorption of Nb(OEt)5 on the metals, nitrides and oxides that meet in selective deposition, changing the surface"], "slab": "The slab was cut from the bulk crystal, with 4 Al–O₃–Al layers, of which the lowest is held. Each outer Al was replaced by three H. Its back is bare and relaxed. Here its cell has 49 Al, 89 O, 46 H, Nb and 10 C in all, on 1.37 nm², which makes 0.73 of the added species per nm².", "definition": "A binding energy is the energy that takes one electron out of that atom's core shell, with the other electrons relaxed and the nuclei held, as in the main line of an X-ray photoelectron spectrum (XPS). It counts from the clean face's vacuum level, with the substrate's own lines held where they are on the clean face, as spectra are aligned in practice. A measured spectrum counts from the sample's Fermi level, and so lies several eV lower, so it's the distances between the lines here, the substrate's included, that compare with one. A shift is this line less the other, so that a positive one is a higher binding energy. Its initial-state part is the change in the depth of the shell's Kohn–Sham level without a hole, and its final-state part is the rest, which is negative where the hole is better screened. Satellites, multiplets and vibrations are left out.", "method": "Plane-wave PAW DFT in VASP 6.6.1, in r²SCAN, HSE06 and PBEsol, all on that one structure, with a cutoff of 450 eV, real-space projectors, Gaussian smearing of 0.05 eV, the Γ point, and the Coulomb kernel cut off across the vacuum. The PAW files are Al_GW, O, H, Nb_sv and C. Each energy is the difference of two self-consistent total energies, with and without the hole (ΔSCF). The hole is spherical and has no spin, and the rest of the core is frozen. The runs have no spin. The electron leaves the slab. Our own classical correction turns the thin slab, with a hole in every cell, into a thick solid with one hole. It treats the hole as a charge in a layered dielectric (after Komsa and Pasquarello, Phys. Rev. Lett. 110, 095505, 2013), whose permittivity is the slab's own answer to a field in r²SCAN. With a hole the bands' fillings are held, with few or no empty bands, so VASP's warnings of too few bands and of their order are expected. The energy is minimised until a step gains under 3 meV, or for at most 16 steps (twice, if those still gain over 30), in PBEsol from the ground state's orbitals, and then in each other functional from the last one's. That aims at the state which grows out of the ground state, though where the hole pulls an empty level down, electrons can drift into it. Charges are Bader's, from critic2, and count the hole's own. They're only a rough guide to a shift, since a hole makes its atom's basin swell, and the border between two atoms of one element moves easily. So a species' gain of Bader electrons overstates what the hole draws from the slab, most of all where its atom is bonded to the surface. A bond here is a distance within about 0.4 Å of the sum of two covalent radii.", "scale": "The calculation gives only differences, so each functional is made to match one measured line of each element, which no shift depends on: Nb 3d5/2 at 202.3 eV from the Fermi level in niobium (as given by the X-Ray Data Booklet), with HSE06 made to match r²SCAN on NbCl5 gas instead; O 1s at 539.9 eV in H2O gas (as given by Ozaki et al., 2016); C 1s at 290.84 eV in CH4 gas (as given by Wang and Chong, 2025); Al 2p3/2 at 72.7 eV from the Fermi level in aluminium (as given by Preobrajenski et al., 2021), with HSE06 made to match r²SCAN on AlCl3 gas instead. ", "known_errors": "Our lab check was on OH, water and small molecules on oxides, half of them on TiO₂. r²SCAN missed 14 measured shifts between two lines of one element in one sample by 0.30 eV on average, or 11% of their mean size (HSE06 by 0.31 eV and PBEsol by 0.29 eV), and by 1.1 at most, and had the right sign in 14 of the 14 of 0.2 eV or more. It missed 4 distances between lines of unlike elements by 0.34 eV on average, or 0.16% (HSE06 by 0.26 eV and PBEsol by 0.53 eV), and by 0.5 at most. That met our own marks. It had no case like this one, with such a species on this sort of substrate, so these values' errors may be larger. A transition metal's own line in a compound is less sure: r²SCAN missed 6 measured shifts of Ti, Cr, Fe and Co between gases by 0.45 eV on average, or 18% (HSE06 by 0.30 eV). The scale of Nb and Al is set in a metallic crystal, and carries over to other materials less well. On such scales r²SCAN's binding energies of gases were off from measurements by -0.1 to +0.1 eV for Sn, -1.2 to -0.3 eV for Ti, -1.1 to -0.3 eV for Cr, +0.3 to +0.4 eV for Fe and +0.2 to +0.9 eV for Co (at most 0.3%), and no other element was tested. A distance between such a line and another element's has that error too, and shifts between like compounds should be surer. On the molecules by which we chose the PAW files, r²SCAN's shifts differed on average from those of all-electron PySCF, whose whole core relaxes, by 0.12 eV for Nb (5%; 2 molecules; 0.08 eV in the final-state part alone), 0.03 eV for O (2%; 8 molecules; 0.05 eV in the final-state part alone), 0.05 eV for C (1%; 10 molecules; 0.03 eV in the final-state part alone) and 0.15 eV for Al (6%; 6 molecules; 0.09 eV in the final-state part alone). In tests on a few insulators and semiconductors, a line moved by 0.03 eV on average and 0.16 at most with the holes twice as far apart, at the same coverage (21 holes, in PBEsol); by 0.03 eV on average and 0.10 at most with a thicker slab (9 holes, in PBEsol); by 0.01 eV on average and 0.08 at most with a finer k-mesh (15 holes, in PBEsol); by 0.03 eV on average and 0.13 at most with a cutoff of 600 eV and exact projectors (9 holes, in r²SCAN). Between our thin slabs of one compound, the distance of the substrate's own lines from each other varies by up to about 0.4 eV (0.7 in SrTiO₃). No shift of a surface species from a free molecule was checked against measurements, and such a one also has the error of the face's vacuum level. The lines are for this coverage, and include the field of the species in the other cells. In three PBEsol tests outside metals, a quarter of the coverage moved a line by 0.14 to 0.37 eV, or 14 to 27% of the species' change to the vacuum level. A line also depends on its structure: bonds 0.02 Å shorter moved one molecule's Hf 4f by 0.22 eV.", "substrate": {"about": "Its own lines are of a hole on one atom near the clean slab's middle, which is only 4 Å under its outermost atoms, moved by their initial-state shifts to the mean of that element's atoms there.", "binding_energy_eV": {"Al 2p3/2": {"r²SCAN": 77.52, "HSE06": 77.42, "PBEsol": 77.28}, "O 1s": {"r²SCAN": 534.24, "HSE06": 534.16, "PBEsol": 534.34}}, "standard_deviation_of_those_atoms'_levels_in_r²SCAN_eV": {"Al": 0.13, "O": 0.04}, "electronic_permittivity_in_the_slab's_middle_in_r²SCAN": 3.1, "change_of_the_vacuum_level_from_the_clean_face's_in_r²SCAN_eV": -0.08}, "lines": [{"line": "Nb 3d5/2", "atom": "Nb1", "which_is": "Nb in Nb(OEt)5, bonded to 5 O, and to O of the surface", "atoms_like_it_with_itself": 1, "bond_lengths_ang": {"O": [1.92, 1.94, 1.95, 1.98, 1.98], "surface O": [2.23]}, "height_over_the_clean_face's_outermost_heavy_atom_ang": 2.5, "doubt": "Its energy was slow to settle, probably as electrons drifted into a level that the hole pulls down. So every functional's value may include some or all of that transfer, and a measured line may be split, or lie higher. ", "binding_energy_eV": {"r²SCAN": 211.44, "HSE06": 211.63, "PBEsol": 210.89}, "shifts": [{"from": "free Nb(OEt)5's Nb bonded to 5 O", "eV": {"r²SCAN": -0.63, "HSE06": -0.58, "PBEsol": -0.7}, "initial-state_part_in_r²SCAN_eV": 0.34, "final-state_part_in_r²SCAN_eV": -0.97}], "in_r²SCAN": {"bader_charge_without_and_with_the_hole_e": [2.84, 2.64], "species'_gain_of_bader_electrons_with_the_hole": 0.22, "correction_for_the_hole's_images_already_included_eV": 2.6}}, {"line": "O 1s", "atom": "O2", "which_is": "O in Nb(OEt)5, bonded to C and Nb", "atoms_like_it_with_itself": 5, "bond_lengths_ang": {"C": [1.42], "Nb": [1.98]}, "hydrogen_bonds": ["accepted from O, 1.74 Å from the H", "accepted from O, 1.88 Å from the H"], "height_over_the_clean_face's_outermost_heavy_atom_ang": 2.3, "binding_energy_eV": {"r²SCAN": 535.63, "HSE06": 535.62, "PBEsol": 535.77}, "shifts": [{"from": "the substrate's own line", "eV": {"r²SCAN": 1.39, "HSE06": 1.47, "PBEsol": 1.43}, "initial-state_part_in_r²SCAN_eV": 1.66, "final-state_part_in_r²SCAN_eV": -0.27}, {"from": "free Nb(OEt)5's O bonded to C and Nb", "eV": {"r²SCAN": -0.84, "HSE06": -0.86, "PBEsol": -0.84}, "initial-state_part_in_r²SCAN_eV": -0.16, "final-state_part_in_r²SCAN_eV": -0.68}], "in_r²SCAN": {"bader_charge_without_and_with_the_hole_e": [-1.2, -0.73], "species'_gain_of_bader_electrons_with_the_hole": 0.13, "range_of_the_like_atoms'_initial-state_shifts_from_this_one_eV": [-0.17, 0.17], "correction_for_the_hole's_images_already_included_eV": 2.58}}, {"line": "C 1s", "atom": "C3", "which_is": "C in Nb(OEt)5, bonded to 2 H, O and C", "atoms_like_it_with_itself": 5, "bond_lengths_ang": {"H": [1.1, 1.1], "O": [1.41], "C": [1.52]}, "height_over_the_clean_face's_outermost_heavy_atom_ang": 3.3, "binding_energy_eV": {"r²SCAN": 290.78, "HSE06": 290.81, "PBEsol": 290.74}, "shifts": [{"from": "free Nb(OEt)5's C bonded to 2 H, O and C", "eV": {"r²SCAN": -0.84, "HSE06": -0.86, "PBEsol": -0.88}, "initial-state_part_in_r²SCAN_eV": -0.1, "final-state_part_in_r²SCAN_eV": -0.74}], "in_r²SCAN": {"bader_charge_without_and_with_the_hole_e": [0.55, -0.53], "species'_gain_of_bader_electrons_with_the_hole": 0.09, "range_of_the_like_atoms'_initial-state_shifts_from_this_one_eV": [-0.09, 0.19], "correction_for_the_hole's_images_already_included_eV": 2.65}}, {"line": "C 1s", "atom": "C4", "which_is": "C in Nb(OEt)5, bonded to 3 H and C", "atoms_like_it_with_itself": 5, "bond_lengths_ang": {"H": [1.09, 1.09, 1.09], "C": [1.52]}, "height_over_the_clean_face's_outermost_heavy_atom_ang": 3.3, "binding_energy_eV": {"r²SCAN": 289.3, "HSE06": 289.31, "PBEsol": 289.29}, "shifts": [{"from": "free Nb(OEt)5's C bonded to 3 H and C", "eV": {"r²SCAN": -1.0, "HSE06": -1.01, "PBEsol": -1.02}, "initial-state_part_in_r²SCAN_eV": -0.22, "final-state_part_in_r²SCAN_eV": -0.78}], "in_r²SCAN": {"bader_charge_without_and_with_the_hole_e": [0.03, -1.1], "species'_gain_of_bader_electrons_with_the_hole": 0.08, "range_of_the_like_atoms'_initial-state_shifts_from_this_one_eV": [-0.02, 0.26], "correction_for_the_hole's_images_already_included_eV": 2.65}}, {"line": "O 1s", "atom": "O5", "which_is": "surface O bonded to H and Al, and to Nb of the species", "atoms_like_it_with_itself": 1, "bond_lengths_ang": {"H": [0.99], "Al": [1.91], "species Nb": [2.23]}, "hydrogen_bonds": ["donated to O, 1.94 Å from the H", "donated to O, 2.18 Å from the H"], "height_over_the_clean_face's_outermost_heavy_atom_ang": 0.2, "binding_energy_eV": {"r²SCAN": 535.97, "HSE06": 535.96, "PBEsol": 535.91}, "shifts": [{"from": "the substrate's own line", "eV": {"r²SCAN": 1.73, "HSE06": 1.81, "PBEsol": 1.57}, "initial-state_part_in_r²SCAN_eV": 1.64, "final-state_part_in_r²SCAN_eV": 0.09}], "in_r²SCAN": {"bader_charge_without_and_with_the_hole_e": [-1.48, -0.92], "correction_for_the_hole's_images_already_included_eV": 2.43}}], "agreement_of_the_functionals": {"shifts_whose_sign_they_agree_on": 6, "shifts_whose_sign_they_disagree_on": 0, "their_mean_span": "0.08 eV, or 8% of the shifts' mean size"}, "clean_face's_top_atoms'_binding_energies_in_r²SCAN_eV": ["O bonded to H and 2 Al, 0.0 Å deep: 535.89", "O bonded to 4 Al, 2.2 Å deep: 534.48"], "structure": {"about": "In Å, with z along the outward normal. The atoms with lines are numbered, and the rest of the species and the slab's nearest atoms follow.", "cell_ang": [[12.576, 0.0, 0.0], [-6.288, 10.891, 0.0], [0.0, 0.0, 25.0]], "atoms": ["Nb1 0.00 0.00 0.00", "O2 -1.73 0.94 -0.16", "C3 1.85 2.37 0.86", "C4 -1.99 3.12 0.85", "O5 0.05 0.06 -2.23", "C -2.57 1.73 0.67", "H -1.81 3.61 -0.11", "H -2.68 3.74 1.43", "H -1.04 3.07 1.38", "H -2.67 1.23 1.64", "H -3.55 1.78 0.19", "C -2.67 -3.33 0.80", "C -2.34 -1.86 0.66", "O -1.05 -1.68 0.13", "H -1.91 -3.84 1.38", "H -2.76 -3.79 -0.19", "H -3.64 -3.45 1.30", "H -2.40 -1.36 1.64", "H -3.07 -1.36 0.01", "C -0.35 -0.05 4.27", "C 0.18 -0.64 2.98", "O -0.11 0.22 1.90", "H 0.11 0.92 4.46", "H -1.43 0.09 4.22", "H -0.12 -0.71 5.12", "H -0.28 -1.62 2.79", "H 1.26 -0.79 3.04", "C 3.30 -2.70 0.72", "C 1.81 -2.53 0.50", "O 1.52 -1.20 0.09", "H 3.84 -2.43 -0.18", "H 3.63 -2.05 1.54", "H 3.53 -3.73 0.99", "H 1.46 -3.22 -0.29", "H 1.23 -2.76 1.40", "C 3.32 2.00 0.77", "O 1.09 1.62 -0.05", "H 3.90 2.55 1.51", "H 3.45 0.93 0.95", "H 3.70 2.25 -0.23", "H 1.71 3.44 0.65", "H 1.47 2.18 1.87", "H 0.83 0.65 -2.41", "H -1.59 1.86 -1.63", "H 1.99 -1.61 -1.65", "H 1.15 2.58 -1.64", "H -2.50 0.08 -1.64", "Al 0.34 -1.43 -3.38", "H -0.77 -2.58 -1.57", "H -1.50 -4.78 -1.61", "H 1.55 -3.91 -2.45", "Al -1.52 0.68 -3.77", "H -3.40 4.67 -1.62", "O 3.52 3.24 -2.46", "H 3.06 0.33 -1.62", "H -4.88 -1.27 -1.65", "H -2.18 6.51 -1.66", "H 5.62 1.47 -1.61", "O 4.42 -1.43 -2.47", "O -3.67 -2.97 -2.47", "O 0.82 -4.55 -2.47", "O -1.69 2.11 -2.56", "O 1.89 -1.89 -2.56", "H -2.92 -2.35 -2.48", "O -2.62 -0.28 -2.53", "H -3.83 2.31 -2.47"]}, "run_times": ["the ground state of a slab in VASP, in PBEsol and then r²SCAN and then HSE06, with its answer to a field (195 atoms): 2,404 s on 16 vCPUs (AMD EPYC).", "a core hole of a slab in VASP, in PBEsol and then r²SCAN and then HSE06, 5 runs (195 atoms): 1,377 to 1,783 s each on 16 vCPUs (AMD EPYC, Intel Xeon)."]}